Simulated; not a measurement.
{"material": "amorphous Al₇₆Ti₂₄ oxide", "nominal_atomic_percent": {"Al": 29.01, "O": 61.83, "Ti": 9.16}, "how_its_cells_were_made": "The learned potential PET-MAD-S 1.6 cooled 6 melts of about 99 atoms (starting temperature 3200 to 3300 K) at 70 to 74 K/ps, with its pressure corrected to DFT's, to 45% of their starting temperature, and then to 300 K in a few ps. VASP, in r²SCAN+rVV10 without spin, then relaxed each glass's atoms and volume at 0 K. Springs kept the hot anions from pairing. So fast a quench leaves more disorder than a real glass has, and the composition may really crystallise or unmix.", "cell": "Number 2 of 6. One cell's values scatter about the glass's.", "atoms_in_the_cell": {"Al": 30, "O": 63, "Ti": 9}, "structure": {"method": "A learned potential's quench, last relaxed in r²SCAN+rVV10 by our DFT code.", "cubic_cell_side_angstrom": 10.357, "positions_angstrom": {"Al": [[3.68, 7.06, 1.29], [1.16, 7.52, 4.49], [7.69, 8.7, 7.74], [0.67, 8.51, 1.34], [3.74, 5.96, 4.31], [10.19, 2.83, 2.65], [1.88, 3.26, 5.42], [6.27, 6.96, 2.55], [0.65, 0.76, 9.41], [9.01, 5.66, 4.16], [3.14, 1.31, 7.88], [8.29, 4.65, 1.46], [0.38, 4.45, 8.17], [3.22, 8.86, 5.8], [8.36, 9.78, 0.19], [6.69, 3.3, 5.0], [4.83, 9.59, 3.13], [7.35, 8.03, 4.74], [5.07, 9.76, 7.74], [7.22, 4.17, 8.06], [9.54, 6.81, 9.65], [5.59, 8.79, 10.29], [6.64, 6.28, 10.21], [7.92, 0.48, 5.82], [9.52, 3.3, 5.87], [6.09, 1.55, 9.73], [8.93, 2.17, 8.5], [1.63, 3.04, 10.24], [7.04, 1.85, 2.66], [4.34, 3.88, 6.41]], "O": [[6.7, 10.15, 6.92], [4.97, 2.57, 5.23], [0.25, 3.21, 4.34], [4.73, 6.74, 10.2], [4.68, 3.97, 10.04], [2.69, 5.66, 0.75], [4.61, 9.0, 1.47], [8.26, 4.29, 5.03], [2.86, 0.64, 2.08], [6.56, 5.25, 1.46], [0.79, 8.88, 3.18], [0.14, 2.71, 9.27], [0.15, 0.47, 4.74], [8.93, 3.94, 7.71], [1.39, 8.83, 5.89], [5.44, 0.87, 3.14], [8.41, 5.56, 10.31], [6.13, 8.37, 8.61], [0.71, 3.85, 6.58], [9.22, 0.63, 9.49], [0.24, 1.09, 2.43], [4.86, 1.24, 8.54], [8.24, 9.53, 4.52], [7.97, 0.45, 2.07], [8.63, 8.31, 9.32], [2.42, 8.24, 1.27], [3.4, 9.68, 4.17], [1.72, 6.17, 3.18], [7.27, 7.49, 6.41], [2.38, 1.49, 9.82], [0.24, 6.9, 0.74], [1.27, 0.66, 7.75], [1.09, 9.74, 0.06], [0.97, 3.58, 1.43], [6.74, 7.71, 0.95], [6.59, 5.73, 8.53], [6.2, 3.86, 6.69], [0.12, 6.12, 8.44], [5.93, 8.38, 3.71], [3.18, 4.43, 4.99], [9.1, 9.47, 6.92], [9.59, 5.16, 2.54], [2.02, 4.32, 9.11], [4.57, 8.15, 6.75], [4.54, 6.34, 2.69], [8.49, 2.98, 2.03], [4.12, 5.34, 7.6], [2.47, 1.83, 4.43], [7.55, 1.75, 4.58], [3.6, 10.31, 6.82], [6.67, 10.28, 10.18], [3.02, 2.79, 6.94], [4.03, 9.45, 9.47], [6.03, 2.24, 1.03], [7.64, 6.65, 3.64], [6.11, 3.4, 3.23], [9.34, 9.02, 1.48], [9.06, 1.68, 6.71], [10.05, 6.75, 4.93], [7.29, 2.65, 9.03], [3.68, 3.34, 2.32], [5.26, 5.93, 5.31], [2.87, 7.29, 4.97]], "Ti": [[1.8, 0.3, 3.55], [5.21, 3.8, 1.52], [9.33, 10.12, 3.05], [2.96, 9.93, 0.51], [4.2, 2.15, 3.67], [3.64, 5.24, 9.38], [5.56, 6.65, 6.94], [0.29, 10.15, 6.43], [1.07, 5.52, 1.72]]}}, "density": {"method": "The volume that VASP's r²SCAN+rVV10 gave after the learned potential's quench.", "known_error": "It was 4% from the measured density (root mean square) in 45 oxide glasses and dense films.", "g_per_cm3": 3.36}, "thermal_conductivity": {"method": "Calculated by the harmonic theory of Allen and Feldman, in r²SCAN+rVV10 without spin, by our plane-wave PAW DFT code. That relaxed the cell's atoms again at its volume, to 0.003 eV/Å, and found its force constants by perturbation theory, at 500 eV and Γ. They were interpolated to 4×4×4 wavevectors, with the long-ranged forces of the Born charges. A mode's diffusivity sums its couplings to the others by the heat flux, and we gave that sum's delta function a Gaussian's standard deviation of 1.4 meV, which is four spacings of the lower half of the modes. The modes have Bose–Einstein statistics, and the structure is frozen at every temperature. Anharmonicity, the long free paths of sound waves, any electrons' heat and a film's interfaces are left out.", "known_error": "It usually reads low, and it failed its check on films. For about 55 bulk oxide glasses at room temperature, it gave a median 0.8 of the measured value, and 0.65 to 1.1 for eight in ten. About a quarter of those were measured as diffusivities, which we multiplied by our own heat capacities. For 19 oxide and nitride films the median was 0.8 too, but that range was 0.5 to 1.6, and it predicted the changes between one laboratory's films no better than assuming none. In–Zn and In–Ga–Zn oxides read 0.45 to 0.75, and no oxide of Hf or Zr could be checked. Other temperatures are nearly unchecked, and the cold values can be much lower still, as Si₃N₄'s was at 100 K.", "at_300_k_w_per_m_k": 1.43, "along_x_y_and_z_at_300_k_w_per_m_k": [1.54, 1.33, 1.42], "by_temperature_w_per_m_k": {"100 K": 0.555, "150 K": 0.873, "200 K": 1.12, "250 K": 1.3, "300 K": 1.43, "400 K": 1.6, "500 K": 1.7, "600 K": 1.76}}, "dielectric_response": {"method": "Perturbation theory in r²SCAN+rVV10 by our DFT code, on a shifted 2×2×2 mesh, with the ions' part from the harmonic modes at Γ. One soft mode can dominate that part in a cell.", "known_error": "These weren't themselves checked against measurements. In 356 oxide cells both constants were a median 2% above those of a method in VASP, whose static constant erred by about 25% against measured oxides. That one was 1.6 to 1.8 times too high for five of nine films with much La or Zr, and only 0.4 to 0.6 of the four highest measured constants, those of Nb₂O₅, SrTa₂O₆, LaLuO₃ and a bismuth borate.", "electronic_dielectric_constant": 3.41, "static_dielectric_constant": 14.0, "mean_born_charges_e": {"Al": 2.94, "O": -2.01, "Ti": 4.25}}, "run_times": ["r²SCAN+rVV10 relaxation, perturbation theory with a field and Allen–Feldman sums in our DFT code (102 atoms): 339 s on 16 vCPUs (AMD EPYC)."]}